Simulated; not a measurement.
{"property": "XPS core-level shifts at a defect", "host": "Hf₀.₅Zr₀.₅O₂ in hafnia's polar orthorhombic form, with Hf and Zr in alternate (001) planes", "formula": "HfZrO4", "space_group": "Pc", "defect": "Sc on a site of Hf next to Sc on a site of Hf", "symbol": "Sc_Hf–Sc_Hf(0)", "charge": 0, "series": ["Core-level shifts of Sc in Hf₀.₅Zr₀.₅O₂ in hafnia's polar orthorhombic form, with Hf and Zr in alternate (001) planes", "Core-level shifts of the host's atoms around a guest on a site of Hf next to Sc on a site of Hf in Hf₀.₅Zr₀.₅O₂ in hafnia's polar orthorhombic form, with Hf and Zr in alternate (001) planes"], "method": "Every value is calculated by DFT, and not measured, in the plane-wave PAW program VASP 6.6.1. The cell has 144 sites, on a lattice from r²SCAN in our DFT code, with one mean-value k-point, a cutoff of 410 eV and the PAW files Hf_sv_GW, O, Sc_sv and Zr_sv. The start is the lowest state of this charge in an earlier search of many sites, shapes and spins, in r²SCAN and HSE06. Its relaxation is in the meta-GGA r²SCAN, as a closed shell. That state's bonds, charges and core levels are used to choose at most three atoms, within 5.5 Å of the defect. On that structure, r²SCAN, the screened hybrid HSE06 and the GGA PBEsol give each one's binding energy as the difference of two total energies (ΔSCF), without and with a whole core hole. Its electron leaves the cell, the valence electrons relax, and the atoms and the other core electrons are held. The hole has no spin, and there is no spin–orbit coupling. Such an energy holds a constant of the PAW file, so only its shift is given, from a reference in the same supercell. Our own code aligns each cell with the perfect one by its far atoms' core levels, and takes out the potential of a charged defect's images, as Kumagai and Oba's point charges (Phys. Rev. B 89, 195205) in the crystal's calculated static permittivity. Bader charges are from critic2, with the smooth valence density summed in the whole density's basins, so they can differ from all-electron ones. The warm-ups start from neutral atoms' density, which in a charged cell draws a harmless warning from VASP's mixer (BRMIX).", "definitions": "A positive shift is to a higher binding energy. It's that between two peaks of one sample, with one Fermi level, in the limit of few defects. A defect that moves the Fermi level also moves all the peaks together, which isn't counted. A charged defect's own potential is counted, with no screening by free carriers or by a nearby defect of the other sign. The initial-state part is from the Kohn–Sham core level in the ground state, and the screening part is the rest, which is negative where the electrons screen the hole better than at the reference. The final state is the one that an SCF with a closed shell reached, and there are no satellites, widths or intensities. Few atoms lie beside a dilute defect, so a shift doesn't show that its peak could be seen. A small v is a vacancy.", "lab_check": "This method missed its lab check, whose mark was a mean miss of 25%. On 36 shifts of a host's atom with one or two known bonds changed, r²SCAN's mean miss was 0.63 eV, or 56% of the measured shifts' mean size (59% in HSE06 and 52% in PBEsol). Of the 34 that were measured at 0.3 eV or more, it gave 33 the right sign and 1 almost no shift, but it gave the smaller shift of Si–H in silicon the wrong sign. All are lines of O, C, Si, Ge or As, so no metal's line was checked, and none was measured at a lone defect in a bulk crystal. They are of the same bond at a surface, at an interface or in a film, where its strain, screening and charge differ. Our shift was too large in 13 of the 14 where our defect was charged (mostly O–H), and too small in 15 of the 22 where it was neutral. On 6 shifts between two forms of a guest, mostly in heavily doped or implanted samples, r²SCAN's mean miss was 2.55 eV (89%), with every sign right. Most of that miss is from two shifts in SiO₂ between forms of opposite charge, which it made about 2.5 times too large.", "known_error": "In our tests in r²SCAN, a cell about twice as large moved 35 shifts at 16 charged defects by a mean 0.02 eV (1.5% of their mean size) and at most 0.08, and 12 shifts at 6 neutral ones by a mean 0.04 eV (6%) and at most 0.15, at a deep defect in silicon. A cutoff of 600 eV with harder PAW files for the light elements moved 20 shifts by a mean 0.01 eV (0.7%). Like atoms' core levels in the perfect cells differ by up to 0.04 eV, and mostly by under 0.01, so a shift of under 0.1 eV means little. Searching 61 defects again, with three times the random moves, found a lower state at 7 of their 183 stable charges (4%).", "lines": [{"line": "Sc 2p", "atom": "Sc1", "which": "the defect's own Sc", "neighbours_in_r²SCAN": "7 O at 2.10 to 2.37 Å", "Bader_charge_in_r²SCAN_e": 2.11, "against": "the line of Sc_Hf(-1) in the same crystal", "shift_eV": {"r²SCAN": 0.21, "HSE06": 0.23, "PBEsol": 0.19}, "agreement_between_methods": "The three methods agree on the sign. They span 0.04 eV, or 19% of their mean size.", "parts_in_r²SCAN_eV": {"initial_state": 0.21, "screening": 0.0}, "alignment_and_images_included_in_r²SCAN_eV": 0.08, "reference_sites_in_r²SCAN": [{"neighbours": "7 O at 2.07 to 2.33 Å", "Bader_charge_e": 2.12}]}, {"line": "Sc 2p", "atom": "Sc2", "which": "the defect's own Sc", "neighbours_in_r²SCAN": "7 O at 2.02 to 2.26 Å", "Bader_charge_in_r²SCAN_e": 2.08, "against": "the line of Sc_Hf(-1) in the same crystal", "shift_eV": {"r²SCAN": -0.03, "HSE06": -0.01, "PBEsol": -0.04}, "agreement_between_methods": "The three methods agree that it's within 0.1 eV of zero. They span 0.03 eV.", "parts_in_r²SCAN_eV": {"initial_state": -0.07, "screening": 0.04}, "alignment_and_images_included_in_r²SCAN_eV": 0.08, "reference_sites_in_r²SCAN": [{"neighbours": "7 O at 2.07 to 2.33 Å", "Bader_charge_e": 2.12}]}, {"line": "O 1s", "atom": "O13", "which": "the O whose bonds the defect changes most, or one of several such, which is on or near a site of its own, 2.2 Å from the nearest part of the defect", "neighbours_in_r²SCAN": "1 O at 1.49 Å, 2 Sc at 2.19 to 2.26 Å and 1 Zr at 2.36 Å", "Bader_charge_in_r²SCAN_e": -0.75, "against": "the line of O on the same kind of site in the perfect crystal", "shift_eV": {"r²SCAN": 2.56, "HSE06": 2.7, "PBEsol": 2.43}, "shift_from_the_mean_line_of_all_its_sites_eV": {"r²SCAN": 2.34, "HSE06": 2.46, "PBEsol": 2.2}, "agreement_between_methods": "The three methods agree on the sign. They span 0.27 eV, or 11% of their mean size.", "parts_in_r²SCAN_eV": {"initial_state": 2.52, "screening": 0.04}, "alignment_and_images_included_in_r²SCAN_eV": -0.12, "reference_sites_in_r²SCAN": [{"share": 0.25, "neighbours": "2 Hf at 2.12 to 2.24 Å and 2 Zr at 2.15 to 2.26 Å", "Bader_charge_e": -1.34, "shift_from_the_mean_eV": 0.21}, {"share": 0.25, "neighbours": "2 Hf at 2.13 to 2.25 Å and 2 Zr at 2.13 to 2.26 Å", "Bader_charge_e": -1.34, "shift_from_the_mean_eV": 0.23}, {"is_this_atom's": true, "share": 0.25, "neighbours": "2 Hf at 2.04 to 2.13 Å and 1 Zr at 2.17 Å", "Bader_charge_e": -1.32, "shift_from_the_mean_eV": -0.22}, {"share": 0.25, "neighbours": "2 Zr at 2.04 to 2.16 Å and 1 Hf at 2.13 Å", "Bader_charge_e": -1.32, "shift_from_the_mean_eV": -0.22}]}], "structure_in_r²SCAN": {"shape": "One Sc lies on a 7-fold site of Hf, with 7 O at 2.10 to 2.37 Å. One Sc lies on a 7-fold site of Hf, with 7 O at 2.02 to 2.26 Å. Those two atoms are 4.06 Å apart. Of the host's other atoms, these have drawn together: O–O from 2.72 to 1.49 Å. Of the host's other atoms, these have drawn apart: O–Hf from 2.14 to 3.17 Å.", "largest_force_eV_per_Å": 0.03, "triplet_above_the_closed_shell_at_this_structure_and_k_point_eV": 3.42, "nearest_and_most_shifted_atoms": {"columns": "atom, x, y and z (Å from the defect's middle), Bader charge (e), and initial-state shift (eV; O 1s, Sc 2p and Zr 3d) from its own site in the perfect crystal, or for one of the defect's own atoms from its reference", "rows": ["Sc1 1.344 -1.520 -0.056 +2.11 +0.21", "Sc2 -1.344 1.520 0.056 +2.08 -0.07", "O3 -2.752 2.360 1.232 -1.33 -0.08", "O4 -1.348 -0.260 -0.945 -0.72 +2.35", "O5 -0.058 2.716 1.206 -1.33 -0.02", "O6 -0.121 -2.411 1.163 -1.34 -0.11", "O7 2.935 -0.346 -0.853 -1.32 -0.03", "O8 2.397 -2.834 -1.369 -1.35 -0.21", "O9 -0.222 2.663 -1.370 -1.35 -0.13", "O10 1.835 -0.409 1.728 -1.32 -0.17", "O11 2.548 -2.819 1.179 -1.33 -0.07", "O12 -0.805 0.336 1.803 -1.31 -0.23", "O13 0.107 0.070 -0.902 -0.75 +2.52", "O14 -2.932 2.292 -1.342 -1.34 -0.12", "O15 -0.298 -2.528 -1.443 -1.32 -0.21", "O16 -3.374 -0.367 1.583 -1.33 +0.17", "Zr17 0.959 1.260 2.458 +2.66 -0.17", "Zr18 0.965 1.325 -2.708 +2.67 +0.18", "O19 -2.919 -2.521 -1.349 -1.35 +0.22"]}, "references": {"Sc_Hf(-1)": "One Sc lies on a 7-fold site of Hf, with 7 O at 2.07 to 2.33 Å."}, "primitive_cell_Å": ["0.0000 5.0511 0.0000", "-0.0077 0.0000 5.0781", "5.2654 0.0000 -0.0080"], "supercell_matrix": [[-2, 1, -1], [1, -2, -1], [-1, -2, 1]], "nearest_image_Å": 12.5}, "run_times": ["r²SCAN relaxation in VASP, with core levels and a triplet's single point, 2 runs (144 atoms): 953 to 1,118 s each on 16 vCPUs (AMD EPYC, Intel Xeon).", "r²SCAN relaxation of the perfect cell in VASP, with core levels (144 atoms): 748 s on 16 vCPUs (AMD EPYC).", "r²SCAN single point in VASP, and its Bader charges in critic2, 3 runs (144 atoms): 243 to 294 s each on 16 vCPUs (AMD EPYC, Intel Xeon).", "r²SCAN single points without a core hole and with each, in VASP, from a semilocal warm-up, 3 runs (144 atoms): 811 to 1,655 s each on 16 vCPUs (AMD EPYC).", "HSE06 single point without a core hole, in VASP, from a semilocal warm-up, 3 runs (144 atoms): 1,276 to 1,552 s each on 16 vCPUs (AMD EPYC).", "HSE06 single point with a core hole, in VASP, from a semilocal warm-up, 8 runs (144 atoms): 953 to 1,912 s each on 16 vCPUs (AMD EPYC, Intel Xeon).", "PBEsol single points without a core hole and with each, in VASP, from a semilocal warm-up, 3 runs (144 atoms): 459 to 1,322 s each on 16 vCPUs (AMD EPYC).", "PBEsol single point without a core hole, in VASP, from a semilocal warm-up (144 atoms): 122 s on 16 vCPUs (AMD EPYC)."]}